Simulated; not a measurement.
{"formula": "Mg2Pt", "space_group": "I4/mcm", "property": "electron–phonon coupling and superconductivity", "method": {"name": "Harmonic phonons and their coupling to the electrons by linear response in r²SCAN, without spin–orbit coupling, and then the isotropic Eliashberg equations, with an assumed μ* of 0.13, the conventional value (arXiv:cond-mat/9604124), which we take at the phonons' root mean square energy", "program": "dft", "known_error": "In our tests on 39 superconductors it gave 0.3 to 5.5 times the measured transition temperature, and typically 1.3 times, on 20 its λ was typically 1.5 times the value inferred from experiment, and a few metals that hardly superconduct, or don't, got transitions of up to 12 K."}, "notes": ["The mesh of phonons stands for a supercell 11 Å wide. The electrons' smearing of 0.4 eV, with which the phonons were calculated, can hide a weak charge-density wave. For the sums over the Fermi surface, the phonons and their coupling were interpolated onto a much denser mesh.", "Spin–orbit coupling is left out, which may matter with Pt.", "A transition temperature of zero means that none was found down to 0.1 K."], "structure": {"cell": {"a": 6.314, "c": 5.643}, "sites": [["Mg", "8h", 0.1829, 0.6829, 0], ["Pt", "4a", 0, 0, 0.25]], "relaxed_in": "r²SCAN", "starting_structure": "a calculated one from the Materials Project"}, "values": {"electron_phonon_coupling_lambda": 0.2, "lambda_by_the_element_that_moves": {"Mg": 0.12, "Pt": 0.08}, "three_lowest_branches_share_of_lambda_percent": 27, "most_strongly_coupled_share_of_the_zone_that_gives_half_of_lambda_percent": 41, "superconducting_temperature_K": 0.0, "superconducting_temperature_at_other_mu_star_K": {"0.10": 0, "0.16": 0}, "superconducting_temperature_anisotropic_K": 0.0, "sommerfeld_coefficient_with_phonon_enhancement_mJ_per_K2_per_mol_of_formula_units": 2.3, "states_of_both_spins_at_fermi_level_per_eV_per_atom": 0.27, "plasma_energy_eV": 4.4, "root_mean_square_fermi_speed_1e6_m_per_s": 0.73, "coupling_weighted_logarithmic_mean_phonon_energy_meV": 16, "coupling_weighted_root_mean_square_phonon_energy_meV": 22, "lambda_times_mean_square_phonon_energy_meV2": 93, "phonon_energy_below_which_half_of_lambda_lies_meV": 20, "highest_phonon_energy_meV": 43}, "ground_state": {"method": "r²SCAN", "program": "dft", "energy_above_hull_meV_per_atom": 0, "magnetic_order": "none"}, "notes_on_the_results": {"notes": ["With an eighth of the points on the mesh for the Fermi surface, λ comes out 6% lower. That is usually mostly the coarser mesh's own error, and no error bar. The full mesh's density of states is within 3% of the converged one. The phonons' own mesh wasn't refined. At q = (0.5, 0, 0.5) in the reciprocal axes of the cell that is given, where a distortion would double the primitive cell, the phonons are merely interpolated, so an instability there could be missed."]}, "run_times": {"this_property": ["r²SCAN single point, 2 runs (6 atoms): 3 s (72 k-points) and 7 s (768 k-points) on 4 vCPUs.", "r²SCAN relaxation (6 atoms, 7×7×7 k-mesh, 5 steps): 5 s on 4 vCPUs (Intel Xeon 6975P-C).", "r²SCAN DFPT electron–phonon coupling with its ground state, Boltzmann resistivity and Eliashberg equations (6 atoms, 432 k-points, 16-point q-mesh, 8,192-point fine k- and q-mesh): 32 min on 60 vCPUs (Intel Xeon).", "Together these used 32 vCPU-hours."]}}